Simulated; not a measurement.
{"formula": "Ti2RuGe2", "space_group": "P4/mbm", "property": "relaxed structure and formation energy", "method": {"name": "r²SCAN", "program": "dft", "known_error": "On alloys and other crystals with few anions or none in our tests, it missed measured formation enthalpies by 0.05 eV per atom and volumes by 1.5% on average. Its competing phases and elements may have used any of our builds. Put on one zero, their energies agreed within 0.13 meV per atom in nine of ten, but about one magnetic run in fifty ended in another state."}, "notes": ["A learned potential took the relaxation's first steps, and DFT finished it. No distortion of lower symmetry was looked for, except any that an order of spins or orbitals brings, so the crystal may be unstable against one.", "The hull is built from a list of measured and predicted phases of these elements, in the same method. Most of those were relaxed by a learned potential and then loosely by DFT, which in a few left the potential's cell as it was.", "In our tests the cohesive energies of 22 transition metals missed by 0.4 eV per atom on average, and a compound carries its elements' errors in proportion.", "The states at the Fermi level are averaged over about 0.1 eV.", "The formation energy is relative to ω-Ti (lower in r²SCAN than its usual form), hcp Ru and diamond Ge.", "Our list of phases has no other structure of this formula, so none was compared."], "structure": {"cell": {"a": 6.327, "c": 3.846}, "sites": [["Ti", "4g", 0.1677, 0.6677, 0], ["Ru", "2b", 0, 0, 0.5], ["Ge", "4h", 0.361, 0.861, 0.5]], "relaxed_in": "r²SCAN", "before_relaxation": {"source": "a calculated one from the Alexandria database", "space_group": "P4/mbm", "cell": {"a": 6.384, "c": 3.845}, "sites": [["Ti", "4g", 0.1671, 0.6671, 0], ["Ru", "2b", 0, 0, 0.5], ["Ge", "4h", 0.3607, 0.8607, 0.5]]}}, "values": {"formation_energy_eV_per_atom": -0.62, "energy_above_hull_meV_per_atom": 83, "cohesive_energy_eV_per_atom": 5.31, "band_gap_eV": 0.0, "states_at_fermi_level_per_eV_per_atom": 0.45, "unenhanced_sommerfeld_coefficient_mJ_per_K2_per_mol_of_atoms": 1.06, "density_g_per_cm3": 7.38, "volume_Å3_per_atom": 15.39, "magnetic_order": "none", "dimensions_of_bonding": 3, "is_polar": false, "nearest_neighbours_Å": {"Ru–Ge": 2.45, "Ti–Ge": 2.59}, "neighbours": {"Ti": "6 Ge (2 at 2.59 and 4 at 2.74 Å), 5 Ti (1 at 3.00 and 4 at 3.33 Å) and 4 Ru at 3.04 Å", "Ru": "4 Ge at 2.45 Å and 8 Ti at 3.04 Å [cuboctahedron]", "Ge": "2 Ru at 2.45 Å, 1 Ge at 2.49 Å and 6 Ti (2 at 2.59 and 4 at 2.74 Å)"}, "shortest_distances_of_other_pairs_Å": {"Ru–Ru": 3.85}, "lowest_mixture_of_other_formulas": [{"formula": "Ti5Ge4", "space_group": "Pnma", "share_of_atoms": 0.54, "formation_energy_eV_per_atom": -0.737, "structure_is_from": "the Materials Project"}, {"formula": "Ru2TiGe", "space_group": "Fm-3m", "share_of_atoms": 0.4, "formation_energy_eV_per_atom": -0.764, "structure_is_from": "the Materials Project"}, {"formula": "Ge", "share_of_atoms": 0.06}], "energy_above_that_mixture_meV_per_atom": 83}, "notes_on_the_results": {"notes": ["No lower state came from starting with parallel or opposed spins."]}, "run_times": {"relaxation_and_ground_state": ["The learned potential PET-MAD, first guess at the structure, which DFT may not use (10 atoms): 13 s on 4 vCPUs (Intel Xeon).", "r²SCAN single point, 10 runs: from 9 s (10 atoms, 192 k-points, spin-polarised, light settings) to 33 s (20 atoms, 96 k-points, spin-polarised, light settings) on 4 vCPUs, summing to 3.0 min.", "r²SCAN single point (20 atoms, 96 k-points, spin-polarised, light settings): 12 s on 16 vCPUs (AMD EPYC).", "r²SCAN relaxation (10 atoms, 224 k-points, 6 steps): 20 s on 4 vCPUs (Intel Xeon).", "r²SCAN single point with band energies (10 atoms, 300 k-points, bands at 163 k-points): 7 s on 16 vCPUs (AMD EPYC).", "Together these used 19 vCPU-minutes."]}}